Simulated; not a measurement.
{"formula": "BiCu2AlSe4", "space_group": "I-42m", "property": "Seebeck coefficient against doping and temperature", "of": {"carriers": "holes"}, "method": {"name": "Boltzmann equation at a constant relaxation time, on r²SCAN's bands with spin–orbit coupling and without rVV10", "program": "The DFT code and BoltzTraP2 26.3.1", "known_error": "In our tests on six undoped semimetals at 300 K, it had the wrong sign in four, and missed the measured coefficients by 9 to 177 μV/K. In later tests with the DFT code on ScAs and WSi₂, whose bands overlap by over 1 eV, it had the right signs, and missed their small coefficients by up to 7 μV/K. In our tests on 18 doped crystals with gaps under 1 eV in r²SCAN, it missed 76 measured coefficients by 24 μV/K in the median, and nine in ten by under 100."}, "notes": ["BoltzTraP2 interpolated the bands from 257 k-points that symmetry leaves distinct, and misses further points near the edges by about 2 meV.", "Each mass is that of one parabolic band with as many holes and the same conductivity or Seebeck coefficient. Those are of the holes alone, and count the undoped crystal's own among them.", "The values without an axis are for grains of all orientations side by side.", "While one sign of carrier conducts, the coefficient depends on how the relaxation time changes with energy, and not on its length. The second set of values has scattering in proportion to the density of states, which in doped crystals missed measurements by more, nearly always falling short, and sometimes had the wrong sign.", "The highest power factor is sought among the dopings of 10¹⁷ to 10²¹ per cm³ that give the coefficient the carriers' own sign, and leave the Fermi level within 0.5 eV of the gap.", "Doping only moves the Fermi level in the static crystal's bands, which is crude at 10²¹ per cm³. Phonon drag and polarons are left out, and whether the crystal can be so doped or so heated isn't calculated.", "The remaining notes are on the crystal's structure and ground state.", "The ground state's two gaps alone don't show whether spin–orbit coupling has inverted the bands.", "r²SCAN+rVV10 puts Cu's and Ag's filled d levels too high, so such a compound's gap is typically 0.6 to 1.1 eV too narrow, and can close.", "With spin–orbit coupling a gap in r²SCAN+rVV10 is usually too narrow, unless the bands are inverted, so it needn't be nearer the real one than the gap without."], "caution": "Some of these results are doubtful; see the notes after them.", "structure": {"cell": {"a": 5.896, "c": 11.106}, "sites": [["Bi", "2a", 0, 0, 0], ["Cu", "4d", 0, 0.5, 0.25], ["Al", "2b", 0, 0, 0.5], ["Se", "8i", 0.2176, 0.2176, 0.359]], "relaxed_in": "r²SCAN+rVV10", "starting_structure": "a calculated one from the Alexandria database"}, "values": {"net_doping_per_cm3": [1e+18, 1e+19, 1e+20, 1e+21], "seebeck_coefficient_microvolt_per_K": {"300 K": [148, 313, 201, 63], "600 K": [66, 95, 220, 114], "900 K": [25, 34, 115, 143]}, "seebeck_coefficient_with_scattering_by_density_of_states_microvolt_per_K": {"300 K": [-74, 166, 142, 24], "600 K": [-117, -102, 56, 57], "900 K": [-115, -112, -77, 63]}, "seebeck_coefficient_by_axis_microvolt_per_K": {"a": {"300 K": [181, 325, 203, 59], "600 K": [82, 111, 223, 108], "900 K": [27, 36, 116, 136]}, "c": {"300 K": [-127, 147, 168, 136], "600 K": [-67, -45, 170, 199], "900 K": [7, 15, 102, 218]}}, "conductivity_over_relaxation_time_1e18_per_ohm_m_s": {"300 K": [0.27, 0.49, 3.8, 29], "600 K": [2.2, 2.2, 3.8, 25], "900 K": [5.3, 5.3, 5.9, 22]}, "conductivity_over_relaxation_time_by_axis_1e18_per_ohm_m_s": {"a": {"300 K": [0.37, 0.69, 5.5, 41], "600 K": [2.9, 3.0, 5.3, 35], "900 K": [7.2, 7.2, 8.0, 29]}, "c": {"300 K": [0.089, 0.095, 0.54, 3.8], "600 K": [0.69, 0.66, 0.72, 5.3], "900 K": [1.6, 1.6, 1.6, 6.1]}}, "undoped_seebeck_coefficient_microvolt_per_K": {"300 K": 106, "600 K": 63, "900 K": 24}, "undoped_seebeck_coefficient_with_scattering_by_density_of_states_microvolt_per_K": {"300 K": -110, "600 K": -118, "900 K": -115}, "undoped_seebeck_coefficient_by_axis_microvolt_per_K": {"a": {"300 K": 141, "600 K": 79, "900 K": 26}, "c": {"300 K": -159, "600 K": -69, "900 K": 6}}, "undoped_conductivity_over_relaxation_time_1e18_per_ohm_m_s": {"300 K": 0.26, "600 K": 2.2, "900 K": 5.3}, "undoped_conductivity_over_relaxation_time_by_axis_1e18_per_ohm_m_s": {"a": {"300 K": 0.35, "600 K": 2.9, "900 K": 7.2}, "c": {"300 K": 0.093, "600 K": 0.7, "900 K": 1.6}}, "undoped_carriers_of_each_sign_per_cm3": {"300 K": 3.7e+18, "600 K": 3.5e+19, "900 K": 9.7e+19}, "fermi_level_below_the_valence_band_top_eV": {"300 K": [-0.07, -0.05, 0.02, 0.14], "600 K": [-0.1, -0.09, -0.04, 0.12], "900 K": [-0.13, -0.12, -0.09, 0.09]}, "conductivity_mass_in_electron_masses": {"300 K": [0.7, 0.7, 0.74, 0.98], "600 K": [0.89, 0.89, 0.91, 1.1], "900 K": [1.1, 1.1, 1.1, 1.3]}, "seebeck_mass_in_electron_masses": {"300 K": [2.1, 2.1, 2.1, 2.1], "600 K": [2.1, 2.1, 2.1, 2.1], "900 K": [2.1, 2.1, 2.1, 2.0]}, "highest_power_factor_over_relaxation_time_1e10_W_per_m_K2_s": {"300 K": 17, "600 K": 36, "900 K": 44}, "doping_at_that_power_factor_per_cm3": {"300 K": 2e+20, "600 K": 6e+20, "900 K": 1e+21}, "seebeck_coefficient_at_that_power_factor_microvolt_per_K": {"300 K": 149, "600 K": 151, "900 K": 145}, "gap_of_these_bands_eV": 0.14}, "ground_state": {"method": "r²SCAN+rVV10", "program": "dft", "energy_above_hull_meV_per_atom": 87, "magnetic_order": "none"}, "notes_on_the_results": {"notes": ["The undoped crystal's own electrons and holes change the coefficient by 10 μV/K or more up to 10¹⁹ per cm³ at 300 K, up to 10²⁰ at 600 K and up to 10²⁰ at 900 K, and the second set's often at heavier doping and lower temperature too. Those values hang on the gap, and on giving electrons and holes the same relaxation time. r²SCAN usually makes a gap too narrow. HSE06 gives these bands a gap of 0.38 eV.", "The bands have a gap of 0.14 eV, against a gap of 0.41 eV without spin–orbit coupling. A narrow gap or an overlap can change much with the method, and these results with it.", "Within 0.3 eV of their top, the valence bands have maxima at the zone-boundary point k = (0.5, 0, 0.5) (4 valleys), at Γ (one valley, 0.16 eV lower) and at Γ (one valley, 0.22 eV lower). Here k is in the reciprocal axes of the conventional cell. Valleys with a barrier of under 15 meV between them count as one.", "The undoped values hang on the gap, and the coefficient above all on the assumption that electrons and holes have the same relaxation time. At 300, 600 and 900 K the two sets disagree even in its sign, so the bands alone don't settle it."]}, "run_times": {"this_property": ["r²SCAN single point, 2 runs (8 atoms): 10 s (75 k-points) and 14 s (200 k-points) on 4 vCPUs (AMD EPYC).", "r²SCAN single point with band energies, 2 runs (8 atoms, 147 k-points): 9 s (bands at 11 k-points) and 25 s (bands at 70 k-points) on 4 vCPUs (AMD EPYC).", "r²SCAN+SOC single point with band energies, 4 runs (8 atoms, 5×5×5 k-mesh): from 20 s (bands at 27 k-points) to 54 s (bands at 128 k-points) on 16 vCPUs (Intel Xeon), summing to 2.4 min.", "BoltzTraP2, band interpolation and Boltzmann transport (8 atoms, 14 bands, 257 irreducible k-points): 7 s on 4 vCPUs (AMD EPYC).", "BoltzTraP2, band interpolation and search for valleys (8 atoms, 14 bands, 257 irreducible k-points): 6 s on 4 vCPUs (AMD EPYC).", "Together these used 42 vCPU-minutes."]}}